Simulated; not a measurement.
{"formula": "Na3NpO4(OH)2·2H2O", "space_group": "P2_1/c", "property": "orbital make-up of the electronic states", "method": {"name": "r²SCAN, with Löwdin's projections of the states", "program": "our DFT code", "known_error": "In our tests on 61 crystals, our DFT code and VASP agreed within 0.05 eV on a centre and 1 point on a share nine times in ten, but another choice of orbitals often changes a share by 10 to 60% of itself, and typically moves a centre by 0.1 eV, or by 0.3 for an early metal's d and 0.7 for a metal's p."}, "notes": ["Our DFT code projects the states on free atoms' orbitals, made orthogonal by Löwdin's method, and our own script averages over energy, so counts and shares are approximate.", "A shell's centre is the mean energy of the middle 80% of its filled states, over all its element's atoms, and its marks are the means around their 10% and 90% points. Its count includes its share of the bonds, so a formally empty shell has one too.", "What a shell has below the lowest energy that is counted, as in the 2s bands of N, O and F, is left out, so its count can be short.", "Energies are from the valence-band top, and states are counted down to −12 eV. A shell may have gaps between its marks, so its centre is a mean and needn't be a level. Weight in a distant band can pull a mark far out, and the centre too.", "In reality the 5f states of Np are much changed by spin–orbit coupling and by correlation, which are left out, so their figures are only a rough guide.", "The shares of the highest filled and the lowest empty state are means over any states that are degenerate with them. Those within 0.3 eV can differ, since a flatter band nearby can outweigh that state.", "The rest of the states lies in shells that aren't named, such as most elements' outer s, or in no orbital, as between the atoms. Most metals' empty p shells aren't projected on, so their neighbours' counts and shares take in part of that weight.", "The d shell of Np is wide enough to take in part of the neighbours' states, so its weight in the filled states can be too high.", "The remaining notes are on the crystal's structure and ground state.", "Where empty 5f levels set the gap, that in r²SCAN can be far narrower than a hybrid functional's, and we haven't tested it against measurement.", "With spin–orbit coupling a gap in r²SCAN is usually too narrow, so it needn't be nearer the real one than the gap without."], "structure": {"cell": {"a": 7.804, "b": 7.725, "c": 6.798, "beta": 113}, "sites": [["Na", "2a", 0, 0, 0], ["Na", "4e", 0.3599, 0.1779, 0.9035], ["Np", "2c", 0, 0, 0.5], ["O", "4e", 0.1231, 0.2154, 0.5424], ["O", "4e", 0.158, 0.561, 0.2832], ["O", "4e", 0.2258, 0.5914, 0.8725], ["O", "4e", 0.474, 0.0526, 0.2484], ["H", "4e", 0.2098, 0.7152, 0.8406], ["H", "4e", 0.3807, -0.008, 0.2913], ["H", "4e", 0.4121, 0.5669, 0.1202]], "relaxed_in": "r²SCAN", "starting_structure": "a measured one from the Crystallography Open Database"}, "values": {"filled_shells": {"Np 6d": {"electrons_per_atom": 1.8, "centre_eV": -3.1, "lower_mark_eV": -4.8, "upper_mark_eV": -2.1}, "Np 5f": {"electrons_per_atom": 3.6, "centre_eV": -1.71, "lower_mark_eV": -3.0, "upper_mark_eV": -0.2}, "O 2p": {"electrons_per_atom": 4.8, "centre_eV": -2.42, "lower_mark_eV": -5.7, "upper_mark_eV": -0.5}, "H 1s": {"electrons_per_atom": 0.3, "centre_eV": -6.34, "lower_mark_eV": -7.5, "upper_mark_eV": -3.7}}, "shares_within_0.3_eV_of_the_valence_band_top_percent": {"O 2p": 68, "Np 5f": 24, "the rest": 8}, "shares_within_0.3_eV_of_the_conduction_band_bottom_percent": {"Np 5f": 100}, "shares_of_the_highest_filled_state_percent": {"O 2p": 71, "Np 5f": 21, "the rest": 8}, "shares_of_the_lowest_empty_state_percent": {"Np 5f": 100}}, "ground_state": {"method": "r²SCAN", "program": "our DFT code", "energy_above_hull_meV_per_atom": 5, "magnetic_order": "none"}, "run_times": {"this_property": ["Our DFT code, r²SCAN single point with density of states (36 atoms, 4×4×4 k-mesh, 504-point k-mesh for the density of states): 51 s on 16 vCPUs (AMD EPYC)."]}}